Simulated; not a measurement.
{"material": "A free film of tetragonal (P4₂/nmc) HfO2 with (101) faces, 6 layers of cations thick, in a 1×2 cell, at its crystal's own lattice, bare, doped with 1 × (2 Al for Hf and 1 O vacancy) in the cell", "series": ["A free film of tetragonal (P4₂/nmc) HfO2 with (101) faces, 6 layers of cations thick, at its crystal's own lattice, bare, doped with 1 × (2 Al for Hf and 1 O vacancy) in the cell. What changes is the cell, in which a larger one dilutes the dopants.", "A free film of HfO2, 6 layers of cations thick, with 8 in each, at its crystal's own lattice, doped with 1 × (2 Al for Hf and 1 O vacancy) in the cell. What changes is the phase and its face.", "A free film of tetragonal (P4₂/nmc) HfO2 with (101) faces, 6 layers of cations thick, in a 1×2 cell, at its crystal's own lattice, bare, doped with 1 × (a dopant's neutral group) in the cell. What changes is the dopant.", "A free film of a compound in the phase tetragonal (P4₂/nmc) with (101) faces, 6 layers of cations thick, in a 1×2 cell, at its crystal's own lattice, bare, doped with 1 × (2 Al for the host's cation and 1 O vacancy) in the cell. What changes is the compound."], "method": "Plane-wave PAW DFT in VASP 6.6.1, with static nuclei and a 600 eV cutoff, on a neutral periodic film of Hf46Al2O95 with 14 Å of vacuum and a dipole correction. It was cut from the crystal's r²SCAN+rVV10 structure (indexed on a cell of 3.565, 3.565 and 5.157 Å at 90.0°, 90.0° and 90.0°), with a face of 7.131 × 14.425 Å at 60.4°. Energies are on a 1×1 k-mesh that is shifted off Γ. Levels are on a 2×1 one with Γ, which can miss a band's edge, and so are HSE06's energies, as differences from r²SCAN+rVV10's. One-shot HSE06 is HSE06's energy and levels on r²SCAN+rVV10's orbitals, without self-consistency. There is no vibrational energy, substrate or electrode. The cell has 48 cation sites, 8 in each layer, so the dopants aren't dilute. At each depth the learned potential PET-MAD, with an electrostatic term of ours, searched their sites and surroundings, from the undoped film's r²SCAN+rVV10 structure. The dopants stay in the named layers of cations, or for an anion beside them, and anything that only balances their charge may lie about a layer further. The middle is only 2 layers under a face's, so it isn't the bulk. It is both central layers, which dopants may share, so the sign of the vacuum's step there can depend on which the search took. r²SCAN+rVV10 relaxed the lowest few, with every atom free and steps from PET-MAD, and the other functionals' values are single points on the lowest that keeps the phase, or failing that the lowest. For the solution energy the undoped film takes up 2 cations of corundum and gives off 2 cations of monoclinic HfO2. By our own mark, a doped film keeps its phase if the bonds of the half of its cations that lie furthest from the dopants are, as vectors, within 0.16 Å of the undoped film's on average.", "known_errors": ["r²SCAN+rVV10's segregation energies, against 4 estimated from annealed surfaces (Y in ZrO2 and Al2O3, Ca in MgO and Mg in Al2O3): 143% off on average (our mark is 50%), and 3 are too large in size; 4 of 4 have the right sign. This missed our marks. Their trends across dopants, and the solution energies, are unchecked.", "The crystals' ionisation energies in HSE06, one-shot or self-consistent, against 9 from photoemission on oxides and GaN: 7% off on average (our mark is 10%), and 3 are too large in size; the changes between them are 71% off (mark 50%), and 24 of 27 go the right way. This missed our marks.", "A search with twice the effort, from another seed, found a lower form, by over 0.05 eV a cell, in 3 of 35 of the dopants' depths that keep their phase. The largest gain was 1.05 eV a cell, or 70% of their mean solution energy.", "In PBEsol, Quantum ESPRESSO's energies for each area differ from VASP's by 1.1% on average, in 82 of our bare films.", "On average over the 348 of our bare HfO2 films that had both, one-shot HSE06 differs from self-consistent HSE06 by 0.3% in the energy for each area, +0.05 eV (+0.6%) in the ionisation energy and +0.13 eV (+2.5%) in the gap.", "Another code, our DFT code, with its own PAW files, puts the polar, antipolar and tetragonal crystals' r²SCAN+rVV10 energies over the monoclinic's within 2.1 meV per cation of VASP's, and within 3.5%.", "A dopant's own empty level may be further off. One-shot gaps are wider than self-consistent ones by 10% in TiO2, 32% in CeO2, and within 5% of them in our other compounds that had both.", "A doped film often has several nearly tied forms, and which is lowest can change the vacuum's step by 1 eV, or as much as its whole size."], "doubts": ["Some of these results are doubtful; see the notes after them."], "thickness_at_the_crystal's_density_nm": 1.76, "segregation_energy_eV_per_Al": {"about": "The film's energy with the dopants there, over that with them in its middle.", "in the top layer": {"r²SCAN+rVV10": -0.521, "r²SCAN": -0.617, "PBEsol": -0.418, "LDA": -0.195, "one-shot HSE06": -0.683, "methods_agree_on_the_sign": "yes"}, "in the second layer": {"r²SCAN+rVV10": -0.567, "r²SCAN": -0.596, "PBEsol": -0.512, "LDA": -0.438, "one-shot HSE06": -0.598, "methods_agree_on_the_sign": "yes"}}, "about_the_edges": "Against the vacuum beside each face. The film's own edges are its last filled and first empty levels, wherever in the film they lie.", "the_undoped_film's_own_edges_eV": {"r²SCAN+rVV10": {"top": {"ionisation_energy": 7.29, "electron_affinity": 2.34}, "bottom": {"ionisation_energy": 7.28, "electron_affinity": 2.34}, "gap": 4.95}, "one-shot HSE06": {"top": {"ionisation_energy": 8.02, "electron_affinity": 1.87}, "bottom": {"ionisation_energy": 8.02, "electron_affinity": 1.87}, "gap": 6.15}}, "about_the_sites": "Coordinations are Hoppe's effective ones, with their weighted bond lengths, and charges are Bader's. A vacancy's place is the undoped film's O site that is left over when the others are paired with the doped film's anions. Those often move so that two or more sites share the vacancy, and another of them, a few Å away, could then as well have been given.", "with_the_dopants": {"in the top layer": {"search": "PET-MAD relaxed 836 starts, of which 269 left the phase, and r²SCAN+rVV10 relaxed 3. Of PET-MAD's starts, 5 came from the forms that like dopants or hosts take. The others ended +0.13 and +0.17 eV from this one.", "r²SCAN+rVV10_change_in_the_bonds_far_from_them_A": 0.15, "that_change_in_each_layer_from_the_top_A": [0.58, 0.36, 0.27, 0.18, 0.13, 0.14], "solution_energy_eV_per_Al": {"r²SCAN+rVV10": 0.387, "r²SCAN": 0.199, "PBEsol": 0.356, "LDA": 0.689, "one-shot HSE06": 0.071, "methods_agree_on_the_sign": "yes"}, "change_from_the_undoped_film_in_the_top's_vacuum_over_the_bottom's_eV": {"r²SCAN+rVV10": -0.14, "r²SCAN": -0.14, "PBEsol": -0.12, "LDA": -0.13}, "the_film's_own_edges_eV": {"r²SCAN+rVV10": {"top": {"ionisation_energy": 7.01, "electron_affinity": 2.47}, "bottom": {"ionisation_energy": 7.15, "electron_affinity": 2.61}, "gap": 4.53}, "one-shot HSE06": {"top": {"ionisation_energy": 7.74, "electron_affinity": 2.09}, "bottom": {"ionisation_energy": 7.88, "electron_affinity": 2.23}, "gap": 5.65}}, "r²SCAN+rVV10_sites": [{"what": "Al", "depth_under_the_top_layer_A": 0.31, "coordination": 4.8, "bond_A": 1.852, "bader_charge_e": 2.5}, {"what": "Al", "depth_under_the_top_layer_A": 0.04, "distances_to_those_before_A": [4.46], "coordination": 4.0, "bond_A": 1.809, "bader_charge_e": 2.47}, {"what": "O vacancy", "depth_under_the_top_layer_A": 0.73, "distances_to_those_before_A": [1.97, 4.97]}]}, "in the second layer": {"search": "PET-MAD relaxed 1036 starts, of which 242 left the phase, and r²SCAN+rVV10 relaxed 4. Of PET-MAD's starts, 6 came from the forms that like dopants or hosts take. The others ended -0.33 (out of the phase), +0.01 and +0.03 eV from this one.", "r²SCAN+rVV10_change_in_the_bonds_far_from_them_A": 0.04, "that_change_in_each_layer_from_the_top_A": [0.48, 0.33, 0.17, 0.06, 0.03, 0.02], "solution_energy_eV_per_Al": {"r²SCAN+rVV10": 0.34, "r²SCAN": 0.22, "PBEsol": 0.263, "LDA": 0.445, "one-shot HSE06": 0.156, "methods_agree_on_the_sign": "yes"}, "change_from_the_undoped_film_in_the_top's_vacuum_over_the_bottom's_eV": {"r²SCAN+rVV10": -0.8, "r²SCAN": -0.8, "PBEsol": -0.74, "LDA": -0.73}, "the_film's_own_edges_eV": {"r²SCAN+rVV10": {"top": {"ionisation_energy": 6.47, "electron_affinity": 1.91}, "bottom": {"ionisation_energy": 7.27, "electron_affinity": 2.71}, "gap": 4.56}, "one-shot HSE06": {"top": {"ionisation_energy": 7.2, "electron_affinity": 1.57}, "bottom": {"ionisation_energy": 8.0, "electron_affinity": 2.37}, "gap": 5.64}}, "r²SCAN+rVV10_sites": [{"what": "Al", "depth_under_the_top_layer_A": 2.97, "coordination": 4.0, "bond_A": 1.803, "bader_charge_e": 2.5}, {"what": "Al", "depth_under_the_top_layer_A": 2.83, "distances_to_those_before_A": [5.99], "coordination": 4.0, "bond_A": 1.815, "bader_charge_e": 2.5}, {"what": "O vacancy", "depth_under_the_top_layer_A": 0.62, "distances_to_those_before_A": [6.66, 2.22]}]}, "in the middle": {"search": "PET-MAD relaxed 975 starts, of which 482 left the phase, and r²SCAN+rVV10 relaxed 4. Of PET-MAD's starts, 6 came from the forms that like dopants or hosts take. The others ended -0.41 (out of the phase), -0.07 (out of the phase) and +0.00 eV from this one.", "r²SCAN+rVV10_change_in_the_bonds_far_from_them_A": 0.08, "that_change_in_each_layer_from_the_top_A": [0.16, 0.26, 0.32, 0.13, 0.05, 0.03], "solution_energy_eV_per_Al": {"r²SCAN+rVV10": 0.907, "r²SCAN": 0.816, "PBEsol": 0.775, "LDA": 0.884, "one-shot HSE06": 0.754, "methods_agree_on_the_sign": "yes"}, "change_from_the_undoped_film_in_the_top's_vacuum_over_the_bottom's_eV": {"r²SCAN+rVV10": -0.2, "r²SCAN": -0.2, "PBEsol": -0.18, "LDA": -0.17}, "the_film's_own_edges_eV": {"r²SCAN+rVV10": {"top": {"ionisation_energy": 7.06, "electron_affinity": 2.48}, "bottom": {"ionisation_energy": 7.25, "electron_affinity": 2.67}, "gap": 4.58}, "one-shot HSE06": {"top": {"ionisation_energy": 7.8, "electron_affinity": 1.97}, "bottom": {"ionisation_energy": 7.99, "electron_affinity": 2.17}, "gap": 5.82}}, "r²SCAN+rVV10_sites": [{"what": "Al", "depth_under_the_top_layer_A": 5.65, "coordination": 4.1, "bond_A": 1.833, "bader_charge_e": 2.51}, {"what": "Al", "depth_under_the_top_layer_A": 5.87, "distances_to_those_before_A": [3.85], "coordination": 4.1, "bond_A": 1.833, "bader_charge_e": 2.51}, {"what": "O vacancy", "depth_under_the_top_layer_A": 4.86, "distances_to_those_before_A": [4.12, 2.28]}]}}, "r²SCAN+rVV10_structure_with_the_dopants_in_the_second_layer": {"cell_A": [[7.131, 0.0, 0.0], [7.131, 12.539, 0.0], [0.0, 0.0, 30.9]], "fractional_positions": {"O": "0.0004 0.6732 0.7737; 0.5916 0.6481 0.7582; 0.1156 0.3835 0.7551; 0.1081 0.1424 0.7510; 0.0999 0.8795 0.7490; 0.6898 0.0472 0.7490; 0.6472 0.3855 0.7482; 0.6039 0.8785 0.7468; 0.2598 0.4995 0.7237; 0.7423 0.2097 0.7059; 0.3258 0.2139 0.7057; 0.2647 0.7018 0.7055; 0.2616 0.9736 0.7053; 0.7901 0.4997 0.7019; 0.8425 0.6881 0.7006; 0.9444 0.3114 0.6691; 0.4495 0.7976 0.6687; 0.8922 0.8346 0.6666; 0.9207 0.0212 0.6618; 0.4178 0.3536 0.6606; 0.5033 0.0273 0.6603; 0.4563 0.5334 0.6559; 0.0039 0.5359 0.6413; 0.1088 0.1279 0.6329; 0.6115 0.6391 0.6174; 0.5733 0.1721 0.6170; 0.0939 0.6714 0.6121; 0.1652 0.8600 0.6099; 0.5959 0.8597 0.6087; 0.1160 0.3541 0.6068; 0.6994 0.3596 0.6066; 0.7622 0.9762 0.5797; 0.3062 0.4789 0.5759; 0.2553 0.9827 0.5699; 0.3005 0.1803 0.5663; 0.8223 0.1856 0.5660; 0.7866 0.4806 0.5650; 0.8082 0.6956 0.5596; 0.3122 0.7004 0.5578; 0.4481 0.3023 0.5294; 0.9375 0.8146 0.5234; 0.9478 0.3021 0.5226; 0.4416 0.8145 0.5209; 0.9533 0.0246 0.5147; 0.4823 0.0242 0.5145; 0.0198 0.5213 0.5140; 0.4739 0.5266 0.5133; 0.5991 0.1413 0.4772; 0.6334 0.6381 0.4762; 0.1085 0.1342 0.4748; 0.1214 0.6436 0.4748; 0.1515 0.3510 0.4686; 0.6454 0.3541 0.4685; 0.1467 0.8570 0.4657; 0.6428 0.8601 0.4650; 0.7930 0.4674 0.4301; 0.2880 0.4676 0.4296; 0.7785 0.9713 0.4279; 0.2759 0.9703 0.4277; 0.8059 0.1878 0.4198; 0.8223 0.6893 0.4190; 0.2999 0.1868 0.4190; 0.3421 0.6858 0.4186; 0.4454 0.2988 0.3817; 0.9668 0.8000 0.3813; 0.9345 0.3014 0.3803; 0.4670 0.8027 0.3792; 0.4940 0.5121 0.3735; 0.9908 0.5217 0.3733; 0.9700 0.0236 0.3719; 0.4842 0.0161 0.3717; 0.6352 0.6285 0.3348; 0.1114 0.1306 0.3339; 0.1420 0.6314 0.3330; 0.6022 0.1328 0.3322; 0.1416 0.3538 0.3262; 0.1566 0.8557 0.3254; 0.6258 0.3473 0.3221; 0.6881 0.8469 0.3218; 0.7794 0.4592 0.2895; 0.3106 0.9609 0.2887; 0.2611 0.4665 0.2853; 0.8097 0.9672 0.2848; 0.3375 0.6882 0.2806; 0.8474 0.6691 0.2801; 0.2942 0.1880 0.2801; 0.8179 0.1720 0.2794; 0.9788 0.7894 0.2383; 0.4486 0.2902 0.2380; 0.4850 0.7918 0.2375; 0.9398 0.2912 0.2374; 0.4679 0.5213 0.2324; 0.4977 0.0219 0.2311; 0.9402 0.5067 0.2263; 0.0493 0.0081 0.2263", "Hf": "0.9412 0.5681 0.7424; 0.9325 0.7936 0.7328; 0.9726 0.3005 0.7320; 0.4184 0.8046 0.7319; 0.4296 0.0508 0.7251; 0.9417 0.0527 0.7246; 0.4916 0.5483 0.7237; 0.4232 0.3343 0.7230; 0.2973 0.7132 0.6380; 0.7726 0.2236 0.6369; 0.2737 0.2119 0.6366; 0.2866 0.9544 0.6363; 0.7987 0.7098 0.6355; 0.8129 0.4644 0.6336; 0.6220 0.1240 0.5467; 0.6261 0.8777 0.5439; 0.1316 0.8756 0.5433; 0.1350 0.6248 0.5428; 0.6216 0.3793 0.5427; 0.6249 0.6302 0.5415; 0.1197 0.3749 0.5413; 0.1179 0.1248 0.5395; 0.9571 0.0383 0.4480; 0.9586 0.7918 0.4479; 0.4663 0.2867 0.4479; 0.9695 0.5416 0.4478; 0.4643 0.0372 0.4477; 0.9633 0.2872 0.4475; 0.4659 0.7885 0.4470; 0.4657 0.5381 0.4467; 0.8102 0.4536 0.3554; 0.2877 0.9551 0.3548; 0.2849 0.2032 0.3527; 0.3134 0.7063 0.3524; 0.7891 0.2004 0.3522; 0.3088 0.4476 0.3519; 0.8157 0.7007 0.3516; 0.8007 0.9488 0.3515; 0.1644 0.6200 0.2628; 0.6031 0.1202 0.2620; 0.6654 0.6060 0.2600; 0.1263 0.1084 0.2596; 0.1132 0.3680 0.2584; 0.1584 0.8686 0.2579; 0.6187 0.3681 0.2571; 0.6500 0.8705 0.2567", "Al": "0.7781 0.9588 0.6378; 0.2858 0.4818 0.6334"}}, "notes_on_the_results": {"doubts": ["PET-MAD hasn't shown that the film with the dopants in the top layer returns to its phase with the host's own atoms put back, so its values may include a lasting rearrangement of the host.", "The film with the dopants in the second layer is only metastable. Another, in which the bonds far from them change by 0.28 Å, lies 0.33 eV a cell lower in r²SCAN+rVV10. No barrier towards the lower film was calculated, so this one may only rest on a shoulder on the way there.", "PET-MAD hasn't shown that the film with the dopants in the second layer returns to its phase with the host's own atoms put back, so its values may include a lasting rearrangement of the host.", "The film with the dopants in the middle is only metastable. Another, in which the bonds far from them change by 0.32 Å, lies 0.41 eV a cell lower in r²SCAN+rVV10. No barrier towards the lower film was calculated, so this one may only rest on a shoulder on the way there.", "The undoped film may have such a lower form too, whether or not its own record has found one, so this doesn't show that the dopants cause it."]}, "run_times": ["a crystal's r²SCAN+rVV10 relaxation in VASP, with steps from PET-MAD, 2 runs (10 to 12 atoms): 264 to 385 s each on 8 vCPUs (AMD EPYC).", "a search of the faces with the learned potential PET-MAD, 4 runs (72 to 144 atoms): 217 to 1,610 s each on 16 vCPUs (AMD EPYC, Intel Xeon).", "a film's r²SCAN+rVV10 relaxation in VASP, with steps from PET-MAD (72 atoms): 1,843 s on 16 vCPUs (AMD EPYC).", "a film's r²SCAN+rVV10 relaxation in VASP, with steps from PET-MAD, 17 runs (143 to 144 atoms): 1,108 to 3,163 s each on 32 vCPUs (AMD EPYC, Intel Xeon).", "a search of the dopants' sites with the learned potential PET-MAD, 12 runs (143 atoms): 850 to 2,029 s each on 32 vCPUs (AMD EPYC, Intel Xeon).", "a search of the dopants' sites with the learned potential PET-MAD, 9 runs (143 atoms): 42 to 273 s each on 8 vCPUs (AMD EPYC, Intel Xeon).", "a film's single points in VASP, in r²SCAN+rVV10, r²SCAN, PBEsol and the LDA, with Bader's charges by critic2, 4 runs (143 to 144 atoms): 2,454 to 4,273 s each on 32 vCPUs (AMD EPYC, Intel Xeon).", "a film's one-shot HSE06 single point in VASP, after one in r²SCAN+rVV10, 4 runs (143 to 144 atoms): 2,770 to 5,933 s each on 32 vCPUs (AMD EPYC, Intel Xeon).", "a crystal's single points in VASP, in r²SCAN+rVV10, r²SCAN, PBEsol and the LDA, with Bader's charges by critic2, 2 runs (10 to 24 atoms): 283 to 351 s each on 8 vCPUs (AMD EPYC).", "a crystal's one-shot HSE06 single point in VASP, after one in r²SCAN+rVV10 (24 atoms): 282 s on 16 vCPUs (AMD EPYC).", "a crystal's one-shot HSE06 single point in VASP, after one in r²SCAN+rVV10, 2 runs (10 to 12 atoms): 135 to 153 s each on 8 vCPUs (AMD EPYC).", "a crystal's r²SCAN+rVV10 relaxation in VASP, with steps from PET-MAD (12 atoms): 473 s on 16 vCPUs (AMD EPYC).", "a crystal's single points in VASP, in r²SCAN+rVV10, r²SCAN, PBEsol and the LDA, with Bader's charges by critic2 (12 atoms): 176 s on 16 vCPUs (AMD EPYC)."]}